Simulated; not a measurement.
{"formula": "Mg6ZnGa2", "space_group": "Immm", "property": "Bader charges", "method": {"name": "r²SCAN, with Bader's analysis of the density", "program": "our DFT code", "known_error": "In our tests on over 100 crystals, our DFT code's and VASP's mean charges of an element differed by 0.01 e in the median, and by about 0.3 e at most, in perchlorates, where our DFT code's match a calculation with all the electrons."}, "notes": ["A Bader charge is not an oxidation state: in a salt it's usually smaller, and in an alloy it also counts how the atoms share the space.", "Our own script averages the atoms' charges, and gives any maximum of the density on a bond between two like atoms of a non-metal or metalloid to those atoms.", "Electrons between the atoms, as in an electride, count as an atom's unless the density has a maximum there."], "structure": {"cell": {"a": 4.55, "b": 6.447, "c": 13.664}, "sites": [["Mg", "4g", 0, 0.2499, 0], ["Mg", "8l", 0, 0.2498, 0.3338], ["Zn", "2b", 0, 0.5, 0.5], ["Ga", "4j", 0.5, 0, 0.3332]], "relaxed_in": "r²SCAN", "starting_structure": "a calculated one from the Alexandria database"}, "values": {"mean_charges_e": {"Mg": 1.41, "Zn": -2.69, "Ga": -2.9}, "mean_basin_volumes_Å3": {"Mg": 8.8, "Zn": 47.3, "Ga": 50.1}}, "ground_state": {"method": "r²SCAN", "program": "our DFT code", "energy_above_hull_meV_per_atom": 87, "magnetic_order": "none"}, "run_times": {"this_property": ["Our DFT code, r²SCAN single point with Bader charges (9 atoms, 480 k-points): 35 s on 4 vCPUs (Intel Xeon)."]}}